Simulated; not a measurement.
{"formula": "BN", "space_group": "F-43m", "property": "the optical frequencies, with the atoms that move in each", "method": {"name": "lattice dynamics at Γ, starting from the crystal as relaxed in AM05", "program": "VASP 6.6.1", "run_in": "AM05", "as_run": ["VASP calculated the vibrations at Γ from displacements in AM05, for the relaxed crystal."], "in_general": "The harmonic frequencies at the zone centre of the primitive cell are calculated in the ground state's own method and magnetic order, for a metal or an insulator. They leave out the longitudinal shift, anharmonicity and the rest of the zone, so they can't show that a crystal is stable. Against 15 or more crystals' measurements, r²SCAN's and HSE06's highest frequency was typically 2 or 3% off, more if soft. Our DFT code gives the force constants, or VASP the forces on displaced atoms, from which our own scripts take them. The scripts impose the crystal's symmetry and the acoustic sum rule, and find the modes."}, "notes": ["VASP calculated the vibrations at Γ from displacements in AM05, for the relaxed crystal."], "values": {"lowest_optical_vibration_at_Γ_in_cm⁻¹": 1049, "highest_vibration_at_Γ_without_the_longitudinal_shift_in_cm⁻¹": 1049}, "structure": {"cell": {"a": 3.605}, "sites": [["B", "4a", 0, 0, 0], ["N", "4c", 0.25, 0.25, 0.25]], "relaxed_in": "AM05", "starting_structure": "a measured one from the Crystallography Open Database"}, "notes_on_the_results": {"notes": ["Optical vibrations at Γ in cm⁻¹: 1049 (×3). Its kinetic energy is 56% B and 44% N. In a polar crystal these are the transverse frequencies.", "Each element's frequency in cm⁻¹, if one of its atoms moved in every primitive cell, all in step, with the other atoms held, as a root mean square over sites and directions: B 788 and N 692. That leaves out the forces between an atom and its own copies, the nearest 2.5 Å away, so an atom that moved alone could be far faster. The root mean square of all the frequencies at Γ, with the three acoustic ones as zero, is 742 cm⁻¹."]}, "run_times": {"this_calculation": ["VASP, AM05 forces in one displaced cell for Γ phonons, 2 runs (2 atoms, 9×9×9 k-mesh): 8 to 11 s each on 16 vCPUs."]}}